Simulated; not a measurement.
{"formula": "ZrTi2Zn9", "space_group": "R-3m", "property": "magnetic moments under pressure", "method": {"name": "r²SCAN, from cells of slightly less and more volume with the shape and atoms relaxed, at 0 K", "program": "dft", "known_error": "In our tests of r²SCAN on three strongly magnetic metals, the net moment's fall with pressure was within 12% of the measured one in two of them, but three times too small in YFe₂, and in 29 crystals whose d ln m/d ln V was 1 or more, another meta-GGA found no magnetic order in half, and typically differed by a factor of two in the rest."}, "notes": ["The remaining notes are on the crystal's structure and ground state.", "r²SCAN can give a metal moments that are too large, or that the real one lacks, and can choose the wrong order."], "structure": {"cell": {"a": 5.056, "c": 24.423}, "sites": [["Zr", "3a", 0, 0, 0], ["Ti", "6c", 0, 0, 0.1449], ["Zn", "3b", 0, 0, 0.5], ["Zn", "6c", 0, 0, 0.3346], ["Zn", "18h", 0.1634, 0.8366, 0.2479]], "relaxed_in": "r²SCAN", "starting_structure": "a calculated one from the Alexandria database"}, "values": {"log_moment_slope_with_log_volume": 0.97, "hydrostatic_bulk_modulus_GPa": 116}, "ground_state": {"method": "r²SCAN", "program": "dft", "energy_above_hull_meV_per_atom": 27, "magnetic_order": "antiferromagnetic"}, "notes_on_the_results": {"notes": ["With 2% less and more volume (steps of 0.02 in ln V), and the shape and atoms relaxed, in the same magnetic order, the pressure changes by +2.42 and −2.21 GPa, which is a bulk modulus of 116 GPa. Each 1% of volume changes a by 0.34% and c by 0.33%.", "The integral of the spin density's size, which is 0.25 μB per atom, changes by −1.90% when squeezed and by +1.97% when stretched, so d ln m/d ln V is 0.97."]}, "run_times": {"this_property": ["r²SCAN relaxation in a fixed cell, 5 runs (24 atoms, 256 k-points, spin-polarised): from 73 s (2 steps) to 1.7 min (3 steps) on 16 vCPUs (Intel Xeon), summing to 7.0 min."]}}